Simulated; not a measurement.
{"material": "amorphous Fe₅₇Si₁₇B₁₄Ni₁₂", "nominal_atomic_percent": {"B": 14.0, "Fe": 57.0, "Ni": 12.0, "Si": 17.0}, "how_its_cells_were_made": "The learned potential PET-OMat-S 1.0 cooled 4 melts of about 100 atoms (starting temperature 2500 to 2700 K) at 68 to 73 K/ps, with its pressure corrected to DFT's, to 45% of their starting temperature, and then to 300 K in a few ps. VASP, in r²SCAN at one k-point, with collinear spin from a ferromagnetic start, then relaxed each glass's atoms and volume at 0 K. So fast a quench leaves more disorder than a real glass has, and the composition may really crystallise or unmix.", "cell": "Number 2 of 4. One cell's values scatter about the glass's.", "atoms_in_the_cell": {"B": 14, "Fe": 57, "Ni": 12, "Si": 17}, "structure": {"method": "A learned potential's quench, relaxed in r²SCAN by VASP.", "cubic_cell_side_angstrom": 10.268, "positions_angstrom": {"B": [[7.08, 5.67, 5.04], [5.94, 3.69, 9.34], [10.06, 4.25, 6.08], [6.61, 9.61, 5.02], [8.38, 2.73, 1.43], [4.11, 2.81, 5.26], [8.33, 0.98, 1.0], [1.74, 8.92, 7.48], [0.36, 5.28, 9.1], [2.99, 1.7, 5.94], [8.86, 8.55, 0.12], [1.43, 7.25, 6.75], [7.24, 3.01, 2.96], [10.07, 9.31, 4.94]], "Fe": [[8.32, 9.37, 3.75], [1.83, 5.31, 0.33], [8.55, 7.53, 1.88], [2.49, 2.27, 3.92], [2.14, 6.57, 2.87], [0.94, 7.93, 1.01], [4.51, 2.49, 7.42], [0.12, 3.27, 2.52], [5.45, 5.75, 9.89], [0.2, 9.33, 9.36], [1.54, 5.24, 7.35], [8.42, 4.71, 2.07], [8.55, 10.15, 6.02], [6.2, 4.94, 3.38], [2.81, 9.21, 9.19], [7.73, 4.95, 9.35], [3.03, 1.43, 9.4], [6.76, 0.94, 7.29], [8.06, 7.56, 5.92], [9.9, 3.97, 0.33], [1.51, 2.92, 6.72], [8.9, 2.31, 6.34], [3.81, 3.88, 9.58], [2.68, 6.41, 5.28], [1.87, 10.14, 0.91], [4.51, 8.67, 5.05], [4.12, 3.05, 1.52], [6.99, 7.76, 10.23], [0.99, 0.33, 3.15], [5.03, 8.03, 8.97], [3.48, 7.7, 7.1], [7.22, 1.44, 4.6], [4.2, 5.42, 1.63], [8.1, 5.02, 6.62], [6.07, 3.68, 5.55], [8.23, 8.69, 8.33], [4.76, 9.81, 0.6], [6.44, 1.42, 1.69], [0.06, 6.42, 5.37], [6.35, 3.73, 1.1], [6.56, 7.64, 4.03], [1.89, 2.35, 1.13], [9.63, 3.73, 8.1], [10.14, 1.54, 0.04], [1.34, 7.24, 8.84], [1.74, 8.55, 5.13], [6.1, 8.85, 6.89], [5.53, 4.85, 7.73], [7.02, 10.25, 9.69], [7.81, 2.35, 9.74], [1.02, 0.95, 8.11], [5.41, 6.41, 5.97], [5.28, 7.74, 1.83], [8.54, 3.9, 4.41], [0.16, 8.0, 3.38], [3.07, 8.78, 2.76], [5.08, 0.85, 5.63]], "Ni": [[10.19, 8.59, 6.88], [1.28, 4.46, 4.66], [5.57, 10.0, 3.26], [8.86, 1.45, 2.94], [3.88, 4.47, 4.1], [9.6, 9.81, 1.51], [3.26, 7.55, 0.57], [9.42, 6.57, 10.07], [5.24, 2.42, 3.56], [3.12, 10.25, 6.93], [5.35, 1.87, 9.81], [0.97, 0.63, 5.7]], "Si": [[6.84, 6.76, 7.97], [8.6, 6.34, 3.81], [7.15, 3.19, 7.67], [9.49, 6.5, 7.74], [3.03, 0.11, 4.55], [0.15, 2.38, 4.61], [1.44, 3.28, 9.16], [4.39, 6.7, 3.7], [3.69, 0.89, 2.27], [3.4, 6.18, 8.96], [8.94, 0.76, 8.27], [0.1, 5.86, 1.95], [2.25, 4.25, 2.53], [7.14, 9.41, 1.66], [3.64, 4.59, 6.42], [6.8, 6.03, 1.42], [4.84, 0.1, 8.42]]}}, "density": {"method": "The volume that VASP's r²SCAN gave after the learned potential's quench.", "known_error": "Against 31 measured amorphous metals it was 3% high on average, and its root-mean-square error in a change was 9%.", "g_per_cm3": 6.93}}